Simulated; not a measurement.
{"formula": "Y3RuAl3Sn2", "space_group": "P-62m", "property": "vacancy", "of": {"defect": "Ru vacancy", "charge": 0}, "method": {"name": "r²SCAN supercell, relaxed in a fixed cell", "program": "dft", "known_error": "In 25 pure metals the vacancy's energy was 0.3 eV from the measured one on average and up to 1.1 eV off; no alloy or metallic compound was checked, and of magnetic compounds only two oxides, whose O vacancies were 0.3 and 0.9 eV too high."}, "notes": ["It is in a supercell of 54 atoms that repeats every 11.3 Å.", "In the compound the chemical potential of Ru is at most its element's, and wherever it is lower, the vacancy costs less by as much.", "The values leave out spin–orbit coupling."], "structure": {"cell": {"a": 7.233, "c": 4.362}, "sites": [["Y", "3f", 0.3967, 0, 0], ["Ru", "1a", 0, 0, 0], ["Al", "3g", 0.7843, 0, 0.5], ["Sn", "2d", "1/3", "2/3", 0.5]], "relaxed_in": "r²SCAN", "starting_structure": "a calculated one from the Alexandria database"}, "values": {"formation_energy_with_its_atom_put_in_its_element_eV": 2.94, "the_same_with_no_atom_moved_eV": 3.28, "element_as": "hcp Ru (space group P6_3/mmc)", "change_of_net_moment_muB": 0.0}, "ground_state": {"method": "r²SCAN", "program": "dft", "energy_above_hull_meV_per_atom": 51, "magnetic_order": "none"}, "notes_on_the_results": {"notes": ["Relaxing moves the nearest atoms: 6 Al by 0.16 Å outwards; 3 Y by 0.27 Å inwards.", "A learned potential (PET-OMat) gave DFT its first guess, and found no other low minimum by pushing the atoms around this vacancy."]}, "run_times": {"this_property": ["The learned potential PET-OMat, relaxations of a supercell with a vacancy (53 atoms, 1 defect position): 43 s on 16 vCPUs (AMD EPYC).", "r²SCAN relaxation in a fixed cell, 2 runs (16 k-points): 25 s (54 atoms, 5 steps) and 32 s (53 atoms, 4 steps) on 16 vCPUs (Intel Xeon).", "r²SCAN single point, 4 runs (53 atoms): from 25 s (16 k-points) to 60 s (5×5×5 k-mesh) on 16 vCPUs, summing to 3.0 min.", "r²SCAN single point, 2 runs (9 atoms): 10 s (96 k-points) and 38 s (750 k-points) on 4 vCPUs (Intel Xeon).", "Together these used 79 vCPU-minutes.", "Its runs, timed or not, include those on the perfect crystal, but not any shared ones behind its element's energy."]}}